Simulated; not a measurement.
{"formula": "BeCdSn2As4", "space_group": "I-42m", "property": "phonon spectrum", "method": {"name": "harmonic phonons by finite displacements in r²SCAN+rVV10", "program": "The DFT code for the forces and phonopy 4.13 for the interpolation, with our own scripts for the force constants and sums", "known_error": "In our tests of r²SCAN on insulators without moments, the highest optical frequency at Γ, without any longitudinal shift, was typically 1.3% from the measured one (91 crystals) and the entropy at 298 K 1.2% (62), with nine in ten within about 6 and 4%, but one soft polar mode was 30% too low."}, "notes": ["The force constants are from frozen waves at 4 distinct wavevectors, on a superlattice that is at least 11 Å across.", "The LO–TO splitting is from Born charges and ε∞ found by perturbation theory with r²SCAN.", "The optical frequencies at Γ are without the shift of the longitudinal modes.", "The sums over the modes are given whether or not the crystal survives to each temperature, and leave out anharmonicity and thermal expansion.", "An instability between the calculated wavevectors could be missed, as could a weak one to a uniform strain.", "The Debye temperature is that of a Debye spectrum with the same mean frequency, and can lie far from the usual one, which rests on the sound waves.", "The dispersion's lines are in the reciprocal axes of the conventional cell, and run from Γ up to the wave that doubles the primitive cell. A point with * is interpolated, which is least sure for the lowest branches, and can make a real mode imaginary. At ζ = 0 the longitudinal modes have their shift for that direction.", "Wavevectors q are in the reciprocal axes of the conventional cell.", "The values leave out spin–orbit coupling.", "The remaining notes are on the crystal's structure and ground state.", "With spin–orbit coupling a gap in r²SCAN+rVV10 is usually too narrow, so it needn't be nearer the real one than the gap without."], "caution": "The crystal's structure or ground state is in some doubt; see the notes after the results.", "values": {"has_imaginary_modes": false, "highest_frequency_cm-1": 508, "optical_frequencies_at_gamma_cm-1": [58, 58, 78, 80, 107, 107, 181, 181, 184, 188, 201, 204, 210, 210, 221, 221, 231, 234, 465, 494, 494], "highest_longitudinal_frequency_at_gamma_cm-1": 498, "frequencies_at_zone_boundary_cm-1": {"q = (1/2, 1/2, 0)": [44, 48, 49, 53, 60, 64, 87, 97, 129, 163, 186, 190, 197, 201, 205, 206, 219, 219, 223, 226, 240, 468, 494, 508], "q = (0, 0, 1)": [51, 51, 56, 56, 60, 63, 86, 86, 99, 157, 193, 193, 196, 199, 207, 210, 210, 221, 221, 222, 252, 471, 503, 503], "q = (1/2, 0, 1/2)": [53, 57, 64, 70, 75, 86, 93, 97, 110, 147, 170, 171, 185, 207, 211, 215, 217, 219, 225, 230, 231, 454, 500, 500]}, "dispersion_cm-1": {"(ζ, 0, 0)": {"ζ = 0": [0, 0, 0, 58, 58, 78, 80, 107, 108, 181, 184, 184, 188, 201, 204, 210, 210, 221, 230, 231, 234, 465, 494, 498], "ζ = 1/4*": [32, 39, 56, 62, 66, 76, 80, 105, 105, 168, 170, 184, 193, 204, 206, 212, 213, 217, 227, 232, 233, 459, 496, 498], "ζ = 1/2*": [51, 58, 61, 70, 77, 92, 92, 94, 108, 153, 164, 175, 182, 207, 215, 215, 217, 220, 223, 231, 232, 454, 500, 500], "ζ = 3/4*": [56, 56, 60, 66, 67, 72, 84, 91, 111, 159, 170, 181, 188, 203, 211, 215, 219, 221, 222, 225, 242, 463, 502, 502], "ζ = 1": [51, 51, 56, 56, 60, 63, 86, 86, 99, 157, 193, 193, 196, 199, 207, 210, 210, 221, 221, 222, 252, 471, 503, 503]}, "(ζ, ζ, 0)": {"ζ = 0": [0, 0, 0, 58, 58, 78, 80, 107, 108, 181, 184, 184, 188, 201, 204, 210, 210, 221, 230, 231, 234, 465, 494, 498], "ζ = 1/8*": [20, 26, 44, 58, 65, 76, 79, 103, 110, 171, 176, 190, 193, 200, 202, 211, 213, 221, 225, 233, 234, 462, 496, 498], "ζ = 1/4*": [38, 49, 55, 63, 72, 81, 84, 88, 111, 161, 178, 186, 196, 201, 206, 213, 215, 219, 221, 232, 236, 459, 496, 500], "ζ = 3/8*": [47, 51, 55, 59, 62, 70, 81, 100, 119, 163, 182, 184, 201, 202, 205, 209, 218, 220, 221, 227, 239, 464, 495, 505], "ζ = 1/2": [44, 48, 49, 53, 60, 64, 87, 97, 129, 163, 186, 190, 197, 201, 205, 206, 219, 219, 223, 226, 240, 468, 494, 508]}, "(0, 0, ζ)": {"ζ = 0": [0, 0, 0, 58, 58, 78, 81, 107, 107, 181, 181, 184, 188, 202, 204, 210, 210, 221, 221, 234, 241, 470, 494, 494], "ζ = 1/4*": [17, 17, 29, 58, 58, 75, 80, 104, 104, 184, 184, 186, 189, 194, 207, 210, 210, 221, 221, 233, 243, 470, 495, 495], "ζ = 1/2*": [33, 33, 55, 58, 58, 69, 79, 96, 96, 180, 188, 188, 191, 192, 208, 210, 210, 221, 221, 229, 247, 471, 498, 498], "ζ = 3/4*": [46, 46, 57, 57, 63, 63, 89, 89, 90, 165, 192, 192, 194, 196, 207, 210, 210, 221, 221, 225, 251, 471, 501, 501], "ζ = 1": [51, 51, 56, 56, 60, 63, 86, 86, 99, 157, 193, 193, 196, 199, 207, 210, 210, 221, 221, 222, 252, 471, 503, 503]}}, "density_of_states": {"bin_width_cm-1": 40, "percent_of_modes": [1, 23, 12, 3, 17, 32, 1, 0, 0, 0, 0, 4, 8]}, "mean_frequency_cm-1": 191, "mean_frequency_by_element_cm-1": {"Be": 462, "Cd": 106, "Sn": 135, "As": 171}, "debye_temperature_of_the_mean_frequency_K": 365, "widest_gap_cm-1": 202, "branch_groups": [{"branches": 9, "range_cm-1": [0, 136], "kinetic_energy_percent": {"Sn": 39, "As": 37, "Cd": 23}}, {"branches": 12, "range_cm-1": [147, 252], "kinetic_energy_percent": {"As": 70, "Sn": 21}}, {"branches": 1, "range_cm-1": [454, 471], "kinetic_energy_percent": {"Be": 93}}, {"branches": 2, "range_cm-1": [494, 508], "kinetic_energy_percent": {"Be": 93}}], "zero_point_energy_meV_per_atom": 35.4, "vibrational_free_energy_meV_per_atom": {"50 K": 35, "100 K": 30, "200 K": 10, "298 K": -20, "600 K": -155, "1000 K": -393}, "vibrational_entropy_J_per_K_mol_atoms": {"50 K": 4.8, "100 K": 12.7, "200 K": 25.2, "298 K": 33.9, "600 K": 50.5, "1000 K": 63.1}, "isochoric_heat_capacity_J_per_K_mol_atoms": {"50 K": 7.9, "100 K": 15.0, "200 K": 20.8, "298 K": 22.8, "600 K": 24.3, "1000 K": 24.7}, "isochoric_specific_heat_at_298_K_J_per_g_K": 0.276, "mean_on_site_force_constant_N_per_m": {"Be": 118, "Cd": 102, "Sn": 164, "As": 155}, "rms_displacement_along_one_axis_at_298_K_Å": {"Be": 0.105, "Cd": 0.117, "Sn": 0.096, "As": 0.095}, "rms_displacement_along_one_axis_at_0_K_Å": {"Be": 0.069, "Cd": 0.044, "Sn": 0.038, "As": 0.042}, "rms_displacement_by_axis_at_298_K_Å": {"Be": {"c": 0.104, "perpendicular to c": 0.106}, "Cd": {"c": 0.124, "perpendicular to c": 0.113}, "Sn": {"c": 0.098, "perpendicular to c": 0.094}, "As": {"c": 0.095, "perpendicular to c": 0.095}}}, "structure": {"cell": {"a": 5.879, "c": 11.437}, "sites": [["Be", "2a", 0, 0, 0], ["Cd", "2b", 0, 0, 0.5], ["Sn", "4d", 0, 0.5, 0.25], ["As", "8i", 0.2242, 0.2242, 0.1113]], "relaxed_in": "r²SCAN+rVV10", "starting_structure": "a calculated one from the Alexandria database"}, "ground_state": {"method": "r²SCAN+rVV10", "program": "dft", "energy_above_hull_meV_per_atom": 10, "magnetic_order": "none"}, "notes_on_the_results": {"notes": ["The zone's boundary is listed only where a wave doubles the cell. The softest mode there has 40% of its kinetic energy on As, 33% on Sn and 28% on Cd. Cd moves furthest.", "The remaining notes are on the crystal's structure and ground state.", "In r²SCAN+rVV10, a gap as narrow as this crystal's is often half the real one, or less."]}, "run_times": {"this_property": ["r²SCAN+rVV10 single point (8 atoms, 256 k-points): 16 s on 4 vCPUs (AMD EPYC).", "r²SCAN+rVV10 single point, 34 runs: from 16 s (8 atoms, 256 k-points) to 50 s (16 atoms, 128 k-points) on 16 vCPUs (AMD EPYC), summing to 16 min.", "r²SCAN DFPT permittivity and Born charges with their ground state (8 atoms, 200 k-points, further k-points of its own for the field's response): 82 s on 16 vCPUs (AMD EPYC).", "phonopy, phonon spectrum and thermal properties from given force constants (8 atoms): 2 s on 4 vCPUs (AMD EPYC).", "phonopy, phonon density of states from given force constants (8 atoms): 2 s on 4 vCPUs (AMD EPYC).", "phonopy, phonon dispersion from given force constants (8 atoms): 2 s on 4 vCPUs (AMD EPYC).", "Together these used 4.6 vCPU-hours."]}}